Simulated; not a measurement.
{"property": "core-level binding energies and their shifts (XPS)", "surface": "hydroxylated monoclinic HfO₂(001), with 7.6 bridging OH per nm²", "species": "aniline (aniline), adsorbed whole. Its N is bonded to 1 Hf of the surface. It donates 1 hydrogen bond.", "structure_from": "r²SCAN+rVV10 in our DFT code relaxed it, after a search with a learned potential. It's the lowest structure found in which the adsorbate stays whole, and its reactions, which may lead lower, weren't searched for. In that functional it lies at -1.29 eV from the clean slab and the free adsorbate.", "series": ["Core levels after adsorption of aniline on hydroxylated HfO₂, changing its form and face", "Core levels after adsorption of aniline on monoclinic HfO₂(001), changing how the surface is ended"], "slab": "The slab was cut from the bulk crystal, with 4 trilayers, of which the lowest is held. Water was split on it, at places that were sought with the learned potential PET-MAD and ranked in r²SCAN+rVV10. Its back has the same ending, which is held too. Here its cell has 23 H, 72 O, 32 Hf, N and 6 C in all, on 1.06 nm², which makes 0.95 of the added species per nm².", "definition": "A binding energy is the energy that takes one electron out of that atom's core shell, with the other electrons relaxed and the nuclei held, as in the main line of an X-ray photoelectron spectrum (XPS). It counts from the clean face's vacuum level, with the substrate's own lines held where they are on the clean face, as spectra are aligned in practice. A measured spectrum counts from the sample's Fermi level, and so lies several eV lower, so it's the distances between the lines here, the substrate's included, that compare with one. A shift is this line less the other, so that a positive one is a higher binding energy. Its initial-state part is the change in the depth of the shell's Kohn–Sham level without a hole, and its final-state part is the rest, which is negative where the hole is better screened. Satellites, multiplets and vibrations are left out.", "method": "Plane-wave PAW DFT in VASP 6.6.1, in r²SCAN, HSE06 and PBEsol, all on that one structure, with a cutoff of 450 eV, real-space projectors, Gaussian smearing of 0.05 eV, the Γ point, and the Coulomb kernel cut off across the vacuum. The PAW files are H, O, Hf_sv_GW, N_GW and C. Each energy is the difference of two self-consistent total energies, with and without the hole (ΔSCF). The hole is spherical and has no spin, and the rest of the core is frozen. The runs have no spin. The electron leaves the slab. Our own classical correction turns the thin slab, with a hole in every cell, into a thick solid with one hole. It treats the hole as a charge in a layered dielectric (after Komsa and Pasquarello, Phys. Rev. Lett. 110, 095505, 2013), whose permittivity is the slab's own answer to a field in r²SCAN. With a hole the bands' fillings are held, with few or no empty bands, so VASP's warnings of too few bands and of their order are expected. The energy is minimised until a step gains under 3 meV, or for at most 16 steps (twice, if those still gain over 30), in PBEsol from the ground state's orbitals, and then in each other functional from the last one's. That aims at the state which grows out of the ground state, though where the hole pulls an empty level down, electrons can drift into it. Charges are Bader's, from critic2, and count the hole's own. They're only a rough guide to a shift, since a hole makes its atom's basin swell, and the border between two atoms of one element moves easily. So a species' gain of Bader electrons overstates what the hole draws from the slab, most of all where its atom is bonded to the surface. A bond here is a distance within about 0.4 Å of the sum of two covalent radii.", "scale": "The calculation gives only differences, so each functional is made to match one measured line of each element, which no shift depends on: N 1s at 405.52 eV in NH3 gas (as given by Jana and Herbert, 2023); C 1s at 290.84 eV in CH4 gas (as given by Wang and Chong, 2025); Hf 4f7/2 at 14.2 eV from the Fermi level in hafnium (as given by the X-Ray Data Booklet), with HSE06 made to match r²SCAN on HfCl4 gas instead; O 1s at 539.9 eV in H2O gas (as given by Ozaki et al., 2016). ", "known_errors": "Our lab check was on OH, water and small molecules on oxides, half of them on TiO₂. r²SCAN missed 14 measured shifts between two lines of one element in one sample by 0.30 eV on average, or 11% of their mean size (HSE06 by 0.31 eV and PBEsol by 0.29 eV), and by 1.1 at most, and had the right sign in 14 of the 14 of 0.2 eV or more. It missed 4 distances between lines of unlike elements by 0.34 eV on average, or 0.16% (HSE06 by 0.26 eV and PBEsol by 0.53 eV), and by 0.5 at most. That met our own marks. It had no case like this one, with such a species on this sort of substrate, so these values' errors may be larger. A transition metal's own line in a compound is less sure: r²SCAN missed 6 measured shifts of Ti, Cr, Fe and Co between gases by 0.45 eV on average, or 18% (HSE06 by 0.30 eV). The scale of Hf is set in a metallic crystal, and carries over to other materials less well. On such scales r²SCAN's binding energies of gases were off from measurements by -0.1 to +0.1 eV for Sn, -1.2 to -0.3 eV for Ti, -1.1 to -0.3 eV for Cr, +0.3 to +0.4 eV for Fe and +0.2 to +0.9 eV for Co (at most 0.3%), and no other element was tested. A distance between such a line and another element's has that error too, and shifts between like compounds should be surer. On the molecules by which we chose the PAW files, r²SCAN's shifts differed on average from those of all-electron PySCF, whose whole core relaxes, by 0.04 eV for N (1%; 8 molecules; 0.02 eV in the final-state part alone), 0.05 eV for C (1%; 10 molecules; 0.03 eV in the final-state part alone), 0.04 eV for Hf (2%; 3 molecules; 0.25 eV in the final-state part alone) and 0.03 eV for O (2%; 8 molecules; 0.05 eV in the final-state part alone). In tests on a few insulators and semiconductors, a line moved by 0.03 eV on average and 0.16 at most with the holes twice as far apart, at the same coverage (21 holes, in PBEsol); by 0.03 eV on average and 0.10 at most with a thicker slab (9 holes, in PBEsol); by 0.01 eV on average and 0.08 at most with a finer k-mesh (15 holes, in PBEsol); by 0.03 eV on average and 0.13 at most with a cutoff of 600 eV and exact projectors (9 holes, in r²SCAN). Between our thin slabs of one compound, the distance of the substrate's own lines from each other varies by up to about 0.4 eV (0.7 in SrTiO₃). No shift of a surface species from a free molecule was checked against measurements, and such a one also has the error of the face's vacuum level. The lines are for this coverage, and include the field of the species in the other cells. In three PBEsol tests outside metals, a quarter of the coverage moved a line by 0.14 to 0.37 eV, or 14 to 27% of the species' change to the vacuum level. A line also depends on its structure: bonds 0.02 Å shorter moved one molecule's Hf 4f by 0.22 eV.", "substrate": {"about": "Its own lines are of a hole on one atom near the clean slab's middle, which is only 5 Å under its outermost atoms, moved by their initial-state shifts to the mean of that element's atoms there.", "binding_energy_eV": {"Hf 4f7/2": {"r²SCAN": 21.39, "HSE06": 21.39, "PBEsol": 21.0}, "O 1s": {"r²SCAN": 535.3, "HSE06": 535.31, "PBEsol": 535.4}}, "standard_deviation_of_those_atoms'_levels_in_r²SCAN_eV": {"Hf": 0.03, "O": 0.16}, "electronic_permittivity_in_the_slab's_middle_in_r²SCAN": 4.3, "change_of_the_vacuum_level_from_the_clean_face's_in_r²SCAN_eV": -0.62}, "lines": [{"line": "N 1s", "atom": "N1", "which_is": "N in aniline, bonded to 2 H and C, and to Hf of the surface", "atoms_like_it_with_itself": 1, "bond_lengths_ang": {"H": [1.02, 1.02], "C": [1.42], "surface Hf": [2.43]}, "hydrogen_bonds": ["donated to O, 2.15 Å from the H"], "height_over_the_clean_face's_outermost_heavy_atom_ang": 1.0, "binding_energy_eV": {"r²SCAN": 404.96, "HSE06": 405.03, "PBEsol": 404.91}, "shifts": [{"from": "free aniline's N bonded to 2 H and C", "eV": {"r²SCAN": -0.33, "HSE06": -0.25, "PBEsol": -0.4}, "initial-state_part_in_r²SCAN_eV": 1.15, "final-state_part_in_r²SCAN_eV": -1.48}], "in_r²SCAN": {"bader_charge_without_and_with_the_hole_e": [-1.35, -1.32], "species'_gain_of_bader_electrons_with_the_hole": 0.16, "correction_for_the_hole's_images_already_included_eV": 3.47}}, {"line": "C 1s", "atom": "C2", "which_is": "C in aniline, bonded to 2 C and N", "atoms_like_it_with_itself": 1, "bond_lengths_ang": {"C": [1.39, 1.39], "N": [1.42]}, "height_over_the_clean_face's_outermost_heavy_atom_ang": 2.1, "binding_energy_eV": {"r²SCAN": 291.11, "HSE06": 291.21, "PBEsol": 291.11}, "shifts": [{"from": "free aniline's C bonded to N and 2 C", "eV": {"r²SCAN": -0.23, "HSE06": -0.2, "PBEsol": -0.29}, "initial-state_part_in_r²SCAN_eV": 0.87, "final-state_part_in_r²SCAN_eV": -1.1}], "in_r²SCAN": {"bader_charge_without_and_with_the_hole_e": [0.32, -0.88], "species'_gain_of_bader_electrons_with_the_hole": 0.11, "correction_for_the_hole's_images_already_included_eV": 3.7}}, {"line": "C 1s", "atom": "C3", "which_is": "C in aniline, bonded to H and 2 C", "atoms_like_it_with_itself": 5, "bond_lengths_ang": {"H": [1.08], "C": [1.39, 1.39]}, "height_over_the_clean_face's_outermost_heavy_atom_ang": 2.7, "binding_energy_eV": {"r²SCAN": 289.86, "HSE06": 289.95, "PBEsol": 289.88}, "shifts": [{"from": "free aniline's C bonded to H and 2 C (the one at 289.86 eV in r²SCAN, 1.39 and 1.40 Å from its heavy neighbours)", "eV": {"r²SCAN": 0.0, "HSE06": 0.04, "PBEsol": -0.08}, "initial-state_part_in_r²SCAN_eV": 0.96, "final-state_part_in_r²SCAN_eV": -0.96}], "in_r²SCAN": {"bader_charge_without_and_with_the_hole_e": [0.02, -1.25], "species'_gain_of_bader_electrons_with_the_hole": 0.1, "range_of_the_like_atoms'_initial-state_shifts_from_this_one_eV": [-0.08, 0.1], "correction_for_the_hole's_images_already_included_eV": 3.72}}, {"line": "Hf 4f7/2", "atom": "Hf4", "which_is": "surface Hf bonded to 6 O, and to N of the species", "atoms_like_it_with_itself": 1, "bond_lengths_ang": {"O": [2.01, 2.06, 2.12, 2.13, 2.17, 2.23], "species N": [2.43]}, "height_over_the_clean_face's_outermost_heavy_atom_ang": -1.1, "binding_energy_eV": {"r²SCAN": 21.27, "HSE06": 21.26, "PBEsol": 20.88}, "shifts": [{"from": "the substrate's own line", "eV": {"r²SCAN": -0.12, "HSE06": -0.13, "PBEsol": -0.12}, "initial-state_part_in_r²SCAN_eV": -0.24, "final-state_part_in_r²SCAN_eV": 0.12}], "in_r²SCAN": {"bader_charge_without_and_with_the_hole_e": [2.63, 2.76], "correction_for_the_hole's_images_already_included_eV": 3.14}}], "agreement_of_the_functionals": {"shifts_whose_sign_they_agree_on": 3, "shifts_whose_sign_they_disagree_on": 0, "other_shifts_within_0.1_eV_of_zero_in_one_or_more": 1, "their_mean_span": "0.09 eV, or 54% of the shifts' mean size"}, "clean_face's_top_atoms'_binding_energies_in_r²SCAN_eV": ["Hf bonded to 6 O, 1.2 Å deep: 21.38", "Hf bonded to 7 O, 1.5 Å deep: 21.54"], "structure": {"about": "In Å, with z along the outward normal. The atoms with lines are numbered, and the rest of the species and the slab's nearest atoms follow.", "cell_ang": [[10.179, 0.0, 0.0], [0.0, 10.368, 0.0], [0.0, 0.0, 26.0]], "atoms": ["N1 0.00 0.00 0.00", "C2 -0.28 -0.85 1.10", "C3 -1.52 -0.80 1.73", "Hf4 -0.87 -0.83 -2.11", "C 0.66 -1.80 1.49", "C 0.35 -2.71 2.50", "C -0.89 -2.67 3.12", "C -1.82 -1.71 2.74", "H -0.51 0.88 0.02", "H 1.00 0.18 -0.09", "H 1.62 -1.85 0.98", "H 1.08 -3.45 2.79", "H -1.13 -3.37 3.91", "H -2.79 -1.67 3.22", "H -2.26 -0.07 1.40", "O -2.44 0.12 -1.30", "H 1.62 -1.24 -1.42", "O 0.36 0.71 -2.73", "O -1.42 -2.32 -3.51", "O -1.64 -2.51 -1.05", "O 2.81 0.17 -1.26", "O 1.02 -1.88 -1.85", "O -1.91 0.20 -3.79", "O -1.64 2.67 -0.99", "H -1.71 -2.63 -0.10", "H -2.08 2.94 -0.18", "O 3.38 -2.45 -0.98", "H -3.52 -1.19 -1.37", "Hf 2.15 1.67 -2.47", "H 3.95 -3.11 -0.58", "Hf -2.97 1.65 -2.45", "O 0.98 3.32 -1.68", "Hf -0.33 1.29 -4.71", "Hf -2.92 -3.53 -2.44", "O -4.17 -1.89 -1.66", "Hf -2.54 -1.33 -5.14", "H 3.96 2.07 -0.58"]}, "run_times": ["the ground state of a slab in VASP, in PBEsol and then r²SCAN and then HSE06, with its answer to a field (134 atoms): 2,004 s on 16 vCPUs (Intel Xeon).", "a core hole of a slab in VASP, in PBEsol and then r²SCAN and then HSE06, 4 runs (134 atoms): 1,274 to 2,592 s each on 16 vCPUs (AMD EPYC, Intel Xeon)."]}